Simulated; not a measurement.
{"formula": "BaSrMgAsP", "space_group": "Cmc2_1", "property": "infrared spectrum", "method": {"name": "r²SCAN+rVV10, from the harmonic vibrations at Γ and the Born charges, with the response to a field in r²SCAN", "program": "dft", "known_error": "In our tests of r²SCAN on 200 measured infrared and Raman lines of 41 crystals, half of the frequencies were within 1.6% and nine in ten within 7%, soft ones worst, but no intensity was compared with a measurement."}, "notes": ["By symmetry, the optical modes are 5A2, seen in Raman spectra alone; and 9A1 + 4B1 + 9B2, seen in both Raman and infrared spectra.", "Only a few kinds of bond are examined in naming a mode's motion, so it may also stretch others.", "The lines are at their harmonic, transverse frequencies. Stability away from Γ wasn't calculated. Intensities are areas, averaged over directions and for a mole of the formula as it's written. A relative one has the largest as 100, and is null where symmetry forbids the line. Brackets give the direction of the field that is absorbed. Only the main shares of the kinetic energy are given.", "The remaining notes are on the crystal's structure and ground state.", "The gap in r²SCAN+rVV10 is typically 20 to 30% too narrow, by our tests."], "values": {"infrared_active_lines": 22, "strongest_line_cm-1": 305, "its_intensity_km_per_mol": 433, "total_intensity_km_per_mol": 2004, "highest_polar_longitudinal_frequency_cm-1": 342, "lines": [{"frequency_cm-1": 67, "symmetry": "A2", "relative_intensity": null, "raman_active": true, "kinetic_energy": "Ba 96%"}, {"frequency_cm-1": 68, "symmetry": "A1 (∥ c)", "relative_intensity": 2, "raman_active": true, "kinetic_energy": "Ba 69%, As 21%"}, {"frequency_cm-1": 74, "symmetry": "B1 (∥ a)", "relative_intensity": 4, "raman_active": true, "kinetic_energy": "Ba 57%, Sr 29%"}, {"frequency_cm-1": 84, "symmetry": "B2 (∥ b)", "relative_intensity": 0, "raman_active": true, "kinetic_energy": "Ba 81%"}, {"frequency_cm-1": 89, "symmetry": "A1 (∥ c)", "relative_intensity": 0, "raman_active": true, "kinetic_energy": "Sr 52%, Ba 31%"}, {"frequency_cm-1": 92, "symmetry": "A1 (∥ c)", "relative_intensity": 2, "raman_active": true, "kinetic_energy": "Sr 44%, Ba 40%"}, {"frequency_cm-1": 112, "symmetry": "A2", "relative_intensity": null, "raman_active": true, "kinetic_energy": "Sr 95%"}, {"frequency_cm-1": 116, "symmetry": "B2 (∥ b)", "relative_intensity": 29, "raman_active": true, "kinetic_energy": "Ba 54%, As 30%"}, {"frequency_cm-1": 127, "symmetry": "B2 (∥ b)", "relative_intensity": 16, "raman_active": true, "kinetic_energy": "Sr 32%, As 28%, P 20%"}, {"frequency_cm-1": 130, "symmetry": "A2", "relative_intensity": null, "raman_active": true, "kinetic_energy": "As 95%"}, {"frequency_cm-1": 136, "symmetry": "B2 (∥ b)", "relative_intensity": 14, "raman_active": true, "kinetic_energy": "Sr 63%"}, {"frequency_cm-1": 138, "symmetry": "A1 (∥ c)", "relative_intensity": 8, "raman_active": true, "kinetic_energy": "As 57%, Sr 26%"}, {"frequency_cm-1": 145, "symmetry": "A1 (∥ c)", "relative_intensity": 30, "raman_active": true, "kinetic_energy": "As 54%, Sr 38%"}, {"frequency_cm-1": 149, "symmetry": "B1 (∥ a)", "relative_intensity": 35, "raman_active": true, "kinetic_energy": "As 66%, Sr 28%"}, {"frequency_cm-1": 156, "symmetry": "B2 (∥ b)", "relative_intensity": 0, "raman_active": true, "kinetic_energy": "As 70%, Sr 27%"}, {"frequency_cm-1": 157, "symmetry": "A2", "relative_intensity": null, "raman_active": true, "kinetic_energy": "P 61%, Mg 37%"}, {"frequency_cm-1": 167, "symmetry": "B1 (∥ a)", "relative_intensity": 29, "raman_active": true, "kinetic_energy": "P 50%, Mg 28%, Sr 18%"}, {"frequency_cm-1": 173, "symmetry": "A1 (∥ c)", "relative_intensity": 10, "raman_active": true, "kinetic_energy": "P 66%, Mg 15%"}, {"frequency_cm-1": 190, "symmetry": "B2 (∥ b)", "relative_intensity": 2, "raman_active": true, "kinetic_energy": "P 42%, As 28%, Mg 21%"}, {"frequency_cm-1": 193, "symmetry": "A1 (∥ c)", "relative_intensity": 17, "raman_active": true, "kinetic_energy": "Mg 79%"}, {"frequency_cm-1": 219, "symmetry": "B2 (∥ b)", "relative_intensity": 15, "raman_active": true, "kinetic_energy": "P 47%, Mg 24%, Sr 17%"}, {"frequency_cm-1": 232, "symmetry": "A1 (∥ c)", "relative_intensity": 74, "raman_active": true, "kinetic_energy": "P 74%, Mg 21%"}, {"frequency_cm-1": 244, "symmetry": "B2 (∥ b)", "relative_intensity": 18, "raman_active": true, "kinetic_energy": "P 54%, Mg 40%"}, {"frequency_cm-1": 272, "symmetry": "B2 (∥ b)", "relative_intensity": 57, "raman_active": true, "kinetic_energy": "Mg 79%, P 19%"}, {"frequency_cm-1": 290, "symmetry": "A1 (∥ c)", "relative_intensity": 3, "raman_active": true, "kinetic_energy": "Mg 61%, P 33%"}, {"frequency_cm-1": 305, "symmetry": "A2", "relative_intensity": null, "raman_active": true, "kinetic_energy": "Mg 62%, P 37%", "motion": "stretches Mg–P"}, {"frequency_cm-1": 305, "symmetry": "B1 (∥ a)", "relative_intensity": 100, "raman_active": true, "kinetic_energy": "Mg 61%, P 38%", "motion": "stretches Mg–P"}]}, "structure": {"cell": {"a": 4.463, "b": 17.176, "c": 7.645}, "sites": [["Ba", "4a", 0, 0.2064, 0], ["Sr", "4a", 0, 0.0351, 0.3307], ["Mg", "4a", 0, 0.4073, 0.1768], ["As", "4a", 0, 0.442, 0.5344], ["P", "4a", 0, 0.1624, 0.5974]], "relaxed_in": "r²SCAN+rVV10", "starting_structure": "a calculated one from the Open Quantum Materials Database"}, "ground_state": {"method": "r²SCAN+rVV10", "program": "dft", "energy_above_hull_meV_per_atom": 0, "magnetic_order": "none"}, "notes_on_the_results": {"notes": ["The Born charges, as means over directions and each element's atoms, are 2.52 for Ba, 2.06 for Sr, 1.72 for Mg, −3.09 for As and −3.22 for P. A line's dipole needn't follow from the mean Born charges, since their principal values run from 1.88 to 3.33 for Ba and from 1.54 to 2.41 for Sr."]}, "run_times": {"this_property": ["r²SCAN+rVV10 finite-difference Γ-point phonons with their ground state (10 atoms, 80 k-points): 96 s on 16 vCPUs (AMD EPYC).", "r²SCAN DFPT permittivity and Born charges with their ground state (10 atoms, 80 k-points, further k-points of its own for the field's response): 48 s on 16 vCPUs (AMD EPYC).", "Together these used 38 vCPU-minutes."]}}